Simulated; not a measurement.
{"formula": "MnCl2·2H2O", "space_group": "C2/m", "property": "band gap and magnetic moments under pressure", "method": {"name": "r²SCAN+U+rVV10 (U = 1.7 eV on Mn), from cells of slightly less and more volume with the shape and atoms relaxed, at 0 K", "program": "dft", "known_error": "In our tests of r²SCAN on nine mostly stiff crystals without moments, the gap's dE/d ln V was on average 1.0 eV from the measured one and its dE/dP 7 meV per GPa, though a soft crystal's error per GPa can be many times that, and those tests say nothing of a magnet's slopes."}, "notes": ["Its molecules, chains or layers are only weakly bound to one another, so the modulus, and any slope per GPa, is rough.", "The remaining notes are on the crystal's structure and ground state.", "In our tests on oxides of divalent Mn or Ni, the gap in r²SCAN with a U was mostly too narrow, by up to 1.8 eV.", "r²SCAN+U+rVV10 can choose the wrong magnetic order, or give one to a crystal that really has none."], "caution": "Some of these results are doubtful; see the notes after them.", "structure": {"cell": {"a": 7.232, "b": 8.659, "c": 3.666, "beta": 97.5}, "sites": [["Mn", "2a", 0, 0, 0], ["O", "4g", 0, 0.2457, 0], ["H", "8j", 0.0825, 0.3126, 0.1608], ["Cl", "4i", 0.2478, 0, 0.5517]], "relaxed_in": "r²SCAN+U+rVV10 (U = 1.7 eV on Mn)", "starting_structure": "a measured one from the Crystallography Open Database"}, "values": {"gap_slope_with_pressure_meV_per_GPa": 49.8, "gap_slope_with_log_volume_eV": -1.17, "least_direct_gap_slope_with_log_volume_eV": -1.16, "log_moment_slope_with_log_volume": 0.03, "hydrostatic_bulk_modulus_GPa": 23.5}, "ground_state": {"method": "r²SCAN+U+rVV10", "program": "dft", "energy_above_hull_meV_per_atom": 0, "band_gap_eV": 4.53, "magnetic_order": "antiferromagnetic"}, "notes_on_the_results": {"notes": ["With 2% less and more volume (steps of 0.02 in ln V), and the shape and atoms relaxed, in the same magnetic order, the pressure changes by +0.50 and −0.44 GPa, which is a bulk modulus of 23.5 GPa. Each 1% of volume changes a by 0.51%, b by 0.30% and c by 0.27%, and the angles too.", "The r²SCAN+U+rVV10 gap changes by +23 meV when squeezed and by −24 meV when stretched, so dE/d ln V is −1.17 eV and dE/dP is 49.8 meV per GPa.", "The gap stays direct, so the least direct gap has nearly the same slope.", "The integral of the spin density's size, which is 0.55 μB per atom, changes by −0.07% when squeezed and by +0.06% when stretched, so d ln m/d ln V is 0.03.", "Its elastic constants didn't settle whether the structure is mechanically stable, and these results are for it with its symmetry kept."]}, "run_times": {"this_property": ["r²SCAN+U+rVV10 relaxation in a fixed cell, 9 runs (18 atoms, 192 k-points, spin-polarised): from 12 s (1 step) to 30 s (5 steps) on 16 vCPUs, summing to 3.0 min.", "r²SCAN+U+rVV10 single point with band energies, 3 runs (18 atoms, 192 k-points, spin-polarised): from 15 s (bands at 51 k-points) to 18 s (bands at 59 k-points) on 16 vCPUs, summing to 48 s.", "Together these used 61 vCPU-minutes."]}}